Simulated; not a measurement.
{"formula": "RbSbS2", "space_group": "P-1", "property": "refractive index and optical absorption", "method": {"name": "r²SCAN+rVV10 by independent particles, moved to HSE06's gap, without excitons, local fields, phonons or spin–orbit coupling", "program": "dft", "known_error": "In our tests on 54 crystals with direct gaps over 1.2 eV, it missed the refractive index measured below the gap by 3% on average, while Abbe numbers were about a quarter too high, and absorption near the edge was often only half the measured."}, "notes": ["Local fields, which are strong in a molecule or a molecular ion, would lower the index most along its bonds, and can halve the birefringence. If p, d or f levels of Sb form a band edge, spin–orbit coupling mixes them, which can brighten a weak or forbidden transition, though not one that parity forbids, and can shrink the spread between polarisations.", "The onsets share the error of HSE06's gap. In our tests on 150 semiconductors to which it gave 1 to 4 eV, HSE06 missed the measured gap by 0.3 eV on average, and was up to about 1 eV too narrow in ionic ones.", "Coordinates of k are in the reciprocal axes of the conventional cell.", "The remaining notes are on the crystal's structure and ground state.", "A measured crystal that otherwise matches it is reported with a distortion to a lower symmetry, which the calculated one lacks.", "The gap in r²SCAN+rVV10 is typically 20 to 30% too narrow, by our tests."], "caution": "The crystal's structure or ground state is in some doubt; see the notes after the results.", "structure": {"cell": {"a": 6.449, "b": 6.466, "c": 12.098, "alpha": 101.12, "beta": 99.45, "gamma": 103.98}, "sites": [["Rb", "2i", 0.1703, 0.436, 0.3467], ["Rb", "2i", 0.2116, 0.8905, 0.078], ["Sb", "2i", 0.2848, 0.9875, 0.5871], ["Sb", "2i", 0.3054, 0.4164, 0.8462], ["S", "2i", 0.2614, 0.0236, 0.8179], ["S", "2i", 0.2918, 0.3752, 0.6239], ["S", "2i", 0.3053, 0.4224, 0.0921], ["S", "2i", 0.328, 0.983, 0.3666]], "relaxed_in": "r²SCAN+rVV10", "starting_structure": "a measured one from the Crystallography Open Database"}, "values": {"refractive_index_at_long_wavelengths": 2.4, "electronic_permittivity": 5.74, "refractive_index_at_589_nm": 2.61, "refractive_index_at_589_nm_by_polarisation": {"at 12° from a": 2.38, "at 16° from b": 2.41, "at 13° from c": 2.98}, "birefringence_at_long_wavelengths": 0.421, "birefringence_at_589_nm": 0.595, "abbe_number": null, "onset_of_direct_absorption_at_1_per_μm_eV": 2.78, "onset_above_band_gap_eV": 0.09, "onset_of_direct_absorption_at_10_per_μm_eV": 3.02, "direct_absorption_at_589_nm_per_μm": 0, "efficiency_of_an_ideal_solar_cell_0.5_μm_thick_by_direct_absorption_percent": 7.4}, "ground_state": {"method": "r²SCAN+rVV10", "program": "dft", "energy_above_hull_meV_per_atom": 0, "magnetic_order": "none"}, "notes_on_the_results": {"notes": ["Every transition is moved up by 0.50 eV, which makes the least direct gap 2.72 eV, as in HSE06. The band gap in HSE06 is 2.69 eV, and without phonons nothing is absorbed between the two.", "The transition across r²SCAN+rVV10's least direct gap, at the zone-boundary point k = (0.5, 0, 0), is forbidden or nearly so: its Kane energy 2|p|²/m is under 0.01 eV. The first transition at that point whose mean Kane energy is 1 eV or more lies 0.41 eV higher.", "Some polarisation reaches 1 per μm at 2.75 eV, and at 2.84 eV all of them do, a spread of 0.09 eV. The first polarisation lies at 10° from b and the last at 38° from a, 82° apart.", "Up to 10 eV, the mean ε₂, smoothed by 0.1 eV, has peaks of 7.9 at 4.1 eV, 7.4 at 5.2 eV and 5.6 at 7.4 eV.", "The mean index rises by 0.2244 from 656 to 486 nm, for an Abbe number of 7.2, which doesn't count, since the crystal absorbs at or near those wavelengths.", "Sunlight (AM1.5G) offers 4.1 mA/cm² above the band gap of 2.69 eV, of which a film 500 nm thick on a mirror, with no reflection at its front, absorbs 3.4. With only the radiative loss of a perfect absorber with that gap, a film's efficiency would be 7.4%.", "The remaining notes are on the crystal's structure and ground state.", "The crystal's relaxation began in space group P1 with 16 atoms in the primitive cell, and ended within 0.03 Å of the higher symmetry of space group P-1.", "Only estimates put some other structures of this formula higher, so one may still be lower. They rest partly on a stored DFT result in the DFT code's r²SCAN, shifted by a fit to the scale of the DFT code's r²SCAN+rVV10, and partly on a structure that a learned potential relaxed, and DFT didn't."]}, "run_times": {"this_property": ["HSE06 single point with band energies (16 atoms, 24 k-points, bands at 7 k-points): 25 s on 32 vCPUs (AMD EPYC).", "r²SCAN+rVV10 single point with independent-particle optics (16 atoms, 40 k-points, 20-point k-mesh for the optics, 155 bands, k·p interpolation between the k-points): 33 s on 16 vCPUs (AMD EPYC).", "r²SCAN+rVV10 single point with independent-particle optics (16 atoms, 40 k-points, 1 k-point for the optics, 30 empty bands): 32 s on 16 vCPUs (AMD EPYC).", "Together these used 31 vCPU-minutes."]}}